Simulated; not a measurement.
{"formula": "Lu2SiO5", "space_group": "C2/c", "property": "Raman spectrum", "method": {"name": "harmonic modes at Γ, from force constants, Born charges and Raman tensors by perturbation theory in r²SCAN, with Placzek's formula for a powder's areas at 532 nm and 300 K, off resonance", "program": "The DFT code, with our own scripts for the modes, their symmetries and their areas", "known_error": "In our tests on 40 insulators, half of 110 measured Raman lines were met within 1.4%, and nine in ten within 7%; the line of largest area was the one that is measured strongest in 8 of 10 crystals (whose spectra we took from memory), and no efficiency was set against a measured one."}, "notes": ["Strongest means of largest area. Widths aren't calculated, and a narrow line may stand taller.", "Only a few kinds of bond are examined in naming a mode's motion, so it may also stretch others.", "The remaining notes are on the crystal's structure and ground state.", "The gap in r²SCAN is typically 20 to 30% too narrow, by our tests."], "caution": "Some of these results are doubtful; see the notes after them.", "values": {"lines_allowed_by_symmetry": 48, "strongest_line_cm-1": 889, "strongest_line_percent_of_area": 10, "strongest_line_efficiency_1e-9_per_cm_per_sr": 18, "total_efficiency_1e-9_per_cm_per_sr": 170, "lines": [{"frequency_cm-1": 73, "symmetry": "Bg", "area_percent_of_strongest": 9, "kinetic_energy_and_motion": "Lu 87%"}, {"frequency_cm-1": 78, "symmetry": "Ag", "area_percent_of_strongest": 91, "kinetic_energy_and_motion": "Lu 81%, O 17%"}, {"frequency_cm-1": 89, "symmetry": "Bg", "area_percent_of_strongest": 1, "kinetic_energy_and_motion": "Lu 89%"}, {"frequency_cm-1": 91, "symmetry": "Ag", "area_percent_of_strongest": 38, "kinetic_energy_and_motion": "Lu 89%"}, {"frequency_cm-1": 115, "symmetry": "Bg", "area_percent_of_strongest": 14, "kinetic_energy_and_motion": "Lu 91%"}, {"frequency_cm-1": 120, "symmetry": "Ag", "area_percent_of_strongest": 26, "kinetic_energy_and_motion": "Lu 56%, O 32%"}, {"frequency_cm-1": 125, "symmetry": "Bg", "area_percent_of_strongest": 3, "kinetic_energy_and_motion": "Lu 91%"}, {"frequency_cm-1": 134, "symmetry": "Ag", "area_percent_of_strongest": 17, "kinetic_energy_and_motion": "Lu 93%"}, {"frequency_cm-1": 142, "symmetry": "Ag", "area_percent_of_strongest": "<1", "kinetic_energy_and_motion": "Lu 91%"}, {"frequency_cm-1": 147, "symmetry": "Bg", "area_percent_of_strongest": 5, "kinetic_energy_and_motion": "Lu 88%"}, {"frequency_cm-1": 152, "symmetry": "Bg", "area_percent_of_strongest": 22, "kinetic_energy_and_motion": "O 74%"}, {"frequency_cm-1": 155, "symmetry": "Ag", "area_percent_of_strongest": 10, "kinetic_energy_and_motion": "Lu 54%, O 40%"}, {"frequency_cm-1": 173, "symmetry": "Bg", "area_percent_of_strongest": 7, "kinetic_energy_and_motion": "Lu 66%, O 34%"}, {"frequency_cm-1": 190, "symmetry": "Ag", "area_percent_of_strongest": 39, "kinetic_energy_and_motion": "Lu 85%"}, {"frequency_cm-1": 198, "symmetry": "Bg", "area_percent_of_strongest": "<1", "kinetic_energy_and_motion": "O 77%, Lu 15%"}, {"frequency_cm-1": 213, "symmetry": "Bg", "area_percent_of_strongest": 10, "kinetic_energy_and_motion": "O 69%, Lu 30%; turns SiO₄ groups"}, {"frequency_cm-1": 218, "symmetry": "Ag", "area_percent_of_strongest": 5, "kinetic_energy_and_motion": "O 81%"}, {"frequency_cm-1": 228, "symmetry": "Ag", "area_percent_of_strongest": 15, "kinetic_energy_and_motion": "O 81%"}, {"frequency_cm-1": 264, "symmetry": "Ag", "area_percent_of_strongest": 21, "kinetic_energy_and_motion": "O 76%, Si 15%"}, {"frequency_cm-1": 267, "symmetry": "Bg", "area_percent_of_strongest": 20, "kinetic_energy_and_motion": "O 64%, Si 29%; shifts SiO₄ groups"}, {"frequency_cm-1": 314, "symmetry": "Bg", "area_percent_of_strongest": 2, "kinetic_energy_and_motion": "O 76%, Si 18%; stretches Lu–O"}, {"frequency_cm-1": 317, "symmetry": "Ag", "area_percent_of_strongest": 7, "kinetic_energy_and_motion": "O 72%, Si 22%; shifts SiO₄ groups"}, {"frequency_cm-1": 326, "symmetry": "Bg", "area_percent_of_strongest": 35, "kinetic_energy_and_motion": "O 76%, Si 18%; shifts SiO₄ groups"}, {"frequency_cm-1": 343, "symmetry": "Ag", "area_percent_of_strongest": 22, "kinetic_energy_and_motion": "O 84%; turns SiO₄ groups"}, {"frequency_cm-1": 357, "symmetry": "Bg", "area_percent_of_strongest": 35, "kinetic_energy_and_motion": "O 97%; stretches Lu–O"}, {"frequency_cm-1": 373, "symmetry": "Ag", "area_percent_of_strongest": 26, "kinetic_energy_and_motion": "O 96%; stretches Lu–O"}, {"frequency_cm-1": 376, "symmetry": "Bg", "area_percent_of_strongest": 6, "kinetic_energy_and_motion": "O 89%; stretches Lu–O"}, {"frequency_cm-1": 402, "symmetry": "Ag", "area_percent_of_strongest": 64, "kinetic_energy_and_motion": "O 94%; stretches Lu–O"}, {"frequency_cm-1": 409, "symmetry": "Bg", "area_percent_of_strongest": 32, "kinetic_energy_and_motion": "O 93%; bends SiO₄ groups"}, {"frequency_cm-1": 411, "symmetry": "Ag", "area_percent_of_strongest": 51, "kinetic_energy_and_motion": "O 98%; bends SiO₄ groups"}, {"frequency_cm-1": 427, "symmetry": "Ag", "area_percent_of_strongest": 21, "kinetic_energy_and_motion": "O 87%; stretches Lu–O"}, {"frequency_cm-1": 436, "symmetry": "Bg", "area_percent_of_strongest": 6, "kinetic_energy_and_motion": "O 96%; bends SiO₄ groups"}, {"frequency_cm-1": 518, "symmetry": "Bg", "area_percent_of_strongest": 6, "kinetic_energy_and_motion": "O 73%, Si 25%; bends SiO₄ groups"}, {"frequency_cm-1": 526, "symmetry": "Ag", "area_percent_of_strongest": 4, "kinetic_energy_and_motion": "O 73%, Si 26%; bends SiO₄ groups"}, {"frequency_cm-1": 541, "symmetry": "Ag", "area_percent_of_strongest": 28, "kinetic_energy_and_motion": "O 81%, Si 19%; bends SiO₄ groups"}, {"frequency_cm-1": 554, "symmetry": "Bg", "area_percent_of_strongest": 6, "kinetic_energy_and_motion": "O 76%, Si 23%; bends SiO₄ groups"}, {"frequency_cm-1": 558, "symmetry": "Ag", "area_percent_of_strongest": 11, "kinetic_energy_and_motion": "O 76%, Si 24%; bends SiO₄ groups"}, {"frequency_cm-1": 572, "symmetry": "Bg", "area_percent_of_strongest": "<1", "kinetic_energy_and_motion": "O 83%, Si 16%; bends SiO₄ groups"}, {"frequency_cm-1": 589, "symmetry": "Bg", "area_percent_of_strongest": 18, "kinetic_energy_and_motion": "O 94%; stretches Lu–O"}, {"frequency_cm-1": 624, "symmetry": "Ag", "area_percent_of_strongest": 16, "kinetic_energy_and_motion": "O 95%; stretches Lu–O"}, {"frequency_cm-1": 879, "symmetry": "Bg", "area_percent_of_strongest": "<1", "kinetic_energy_and_motion": "O 83%, Si 17%; stretches Si–O"}, {"frequency_cm-1": 889, "symmetry": "Ag", "area_percent_of_strongest": 100, "kinetic_energy_and_motion": "O 86%; stretches Si–O"}, {"frequency_cm-1": 913, "symmetry": "Bg", "area_percent_of_strongest": 1, "kinetic_energy_and_motion": "O 80%, Si 20%; stretches Si–O"}, {"frequency_cm-1": 914, "symmetry": "Ag", "area_percent_of_strongest": 88, "kinetic_energy_and_motion": "O 76%, Si 24%; stretches Si–O"}, {"frequency_cm-1": 957, "symmetry": "Ag", "area_percent_of_strongest": 17, "kinetic_energy_and_motion": "O 61%, Si 39%; stretches Si–O antisymmetrically"}, {"frequency_cm-1": 969, "symmetry": "Ag", "area_percent_of_strongest": 21, "kinetic_energy_and_motion": "O 61%, Si 39%; stretches Si–O antisymmetrically"}, {"frequency_cm-1": 984, "symmetry": "Bg", "area_percent_of_strongest": 3, "kinetic_energy_and_motion": "O 61%, Si 39%; stretches Si–O antisymmetrically"}, {"frequency_cm-1": 1005, "symmetry": "Bg", "area_percent_of_strongest": 8, "kinetic_energy_and_motion": "O 60%, Si 40%; stretches Si–O antisymmetrically"}], "optical_modes_by_where_symmetry_allows_them": {"Raman": "24Ag + 24Bg", "infrared": "23Au + 22Bu"}, "mean_electronic_permittivity": 3.36}, "structure": {"cell": {"a": 14.256, "b": 6.641, "c": 10.225, "beta": 122.16}, "sites": [["Lu", "8f", 0.0371, 0.2438, 0.4675], ["Lu", "8f", 0.1408, 0.1225, 0.8371], ["Si", "8f", 0.1823, 0.4076, 0.3067], ["O", "8f", 0.0177, 0.0969, 0.8976], ["O", "8f", 0.0889, 0.4918, 0.1367], ["O", "8f", 0.1203, 0.2108, 0.325], ["O", "8f", 0.2018, 0.1502, 0.6769], ["O", "8f", 0.202, 0.4281, 0.9367]], "relaxed_in": "r²SCAN", "starting_structure": "a measured one from the Crystallography Open Database"}, "ground_state": {"method": "r²SCAN", "program": "dft", "energy_above_hull_meV_per_atom": 0, "magnetic_order": "none"}, "notes_on_the_results": {"notes": ["The line at 78 cm⁻¹ is 91% as strong as the strongest, so a small error could make them change places.", "In the vibration at 889 cm⁻¹, with the largest move of an atom taken as 0.1 Å, the first-order changes of length include 0.00 to +0.13 Å for Si–O (1.62 to 1.64 Å long, and changing most at 1.64) and −0.08 to +0.01 Å for Lu–O (2.15 to 2.34 Å long, and changing most at 2.23).", "A separate calculation of its harmonic spectrum, by frozen waves, found no imaginary mode at its own wavevectors.", "The remaining notes are on the crystal's structure and ground state.", "An estimate puts this formula's other structure higher. It rests on a stored DFT result in the DFT code's r²SCAN."]}, "run_times": {"this_property": ["r²SCAN DFPT Γ-point phonons, permittivity and Born charges with their ground state (32 atoms, 30 k-points, further k-points of its own for the field's response): 1.9 min on 16 vCPUs (AMD EPYC).", "r²SCAN DFPT Raman tensors and χ⁽²⁾ with their ground state (32 atoms, 18 k-points, 48-point k-mesh for the density and further k-points of its own for the field's response): 2.7 min on 16 vCPUs (AMD EPYC).", "Together these used 74 vCPU-minutes."]}}